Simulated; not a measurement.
{"formula": "YNiC2", "space_group": "Amm2", "property": "sound speeds, the Debye temperature, and rough estimates of the thermal conductivity", "method": {"name": "Christoffel's equation for sound, starting from the crystal as relaxed in vdW-DF2", "program": "VASP 6.6.1", "run_in": "vdW-DF2", "by_quantity": ["Debye temperature, longitudinal speed of sound, transverse speed of sound: vdW-DF2, from the elastic constants"], "in_general": "The elastic constants, from strained cells in the ground state's own method, give the speeds and the Debye temperature. Cahill's model gives the conductivity of a glass, and Slack's formula a rough one for the crystal, with no scattering calculated and the anharmonicity guessed from Poisson's ratio. In our test on 51 measured crystals, with r²SCAN's elastic constants, Slack's was typically off by a factor of 2.6, either way. The ground state's own program gives the stresses. Our own scripts fit the elastic constants to them, and apply the published formulas."}, "structure": {"cell": {"a": 3.692, "b": 4.575, "c": 6.188}, "sites": [["Y", "2a", 0, 0, 0], ["Ni", "2b", 0.5, 0, 0.3857], ["C", "4e", 0.5, 0.1482, 0.6985]], "relaxed_in": "vdW-DF2", "starting_structure": "a calculated one from the Materials Project"}, "values": {"longitudinal_sound_speed_of_a_polycrystal_in_km/s": 6.55, "shear_sound_speed_of_a_polycrystal_in_km/s": 3.76, "Debye_mean_of_the_sound_speeds_in_km/s": 4.15, "highest_sound_speed_in_any_direction_in_km/s": 7.61, "lowest_sound_speed_in_any_direction_in_km/s": 3.39, "acoustic_impedance_of_a_polycrystal_in_MRayl": 35.7, "Debye_temperature_from_the_elastic_constants_in_K": 524, "least_lattice_thermal_conductivity_at_300_K_by_Cahill's_model_in_W/(m_K)": 1.17, "lattice_thermal_conductivity_at_300_K_by_Slack's_formula_in_W/(m_K)": null}, "notes_on_the_results": {"notes": ["Sound, from the elastic constants by VASP's vdW-DF2: in a polycrystal 6.55 km/s lengthwise and 3.76 in shear, from a bulk modulus of 131 GPa, a shear modulus of 77.2 GPa and a density of 5.45 g/cm³. Its acoustic impedance is 35.7 MRayl.", "The three waves' speeds in km/s are 5.76, 3.53 and 3.39 along a; 7.61, 4.20 and 3.39 along b; 6.80, 4.20 and 3.53 along c. Over all directions they range from 3.39 to 7.61.", "Debye temperature: 524 K, from a mean speed of 4.15 km/s, which is over the single crystal's directions and weights the slowest waves most.", "Cahill's model gives 1.17 W/(m K) at 300 K for the conductivity that its lattice would have as a glass, which is roughly the least that it could have.", "In vdW-DF2 it is a metal, whose electrons carry and scatter heat, so Slack's estimate is left out."]}, "run_times": {"this_calculation": ["The learned potential PET-OMat, finite-difference Hessian to precondition DFT's relaxation, 6 runs (4 atoms): 11 to 18 s each on 4 vCPUs (Intel Xeon), summing to 86 s.", "VASP, vdW-DF2 relaxation in a fixed cell for the elastic constants, 6 runs (4 atoms, 7,220 k-points): from 51 min (4 steps) to 64 min (5 steps) on 16 vCPUs (Intel Xeon), summing to 5.7 h.", "Together these used 92 vCPU-hours."]}}